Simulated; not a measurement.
{"formula": "Ni3Pd13", "space_group": "Amm2", "property": "band gap", "method": {"name": "HSE06, without phonons or spin–orbit coupling", "program": "dft", "known_error": "In our tests HSE06 closed several narrow gaps, of up to 0.3 eV, and an optical one of 0.75 eV. A zero can also be false where the real crystal has a lower symmetry."}, "notes": ["The remaining notes are on the crystal's structure and ground state.", "r²SCAN can give a metal moments that are too large, or that the real one lacks, and can choose the wrong order."], "caution": "The crystal's structure or ground state is in some doubt; see the notes after the results.", "values": {"band_gap_eV": 0.0}, "structure": {"cell": {"a": 7.674, "b": 7.687, "c": 7.782}, "sites": [["Ni", "2a", 0, 0, 0], ["Ni", "4c", 0.2509, 0, 0.2506], ["Pd", "2a", 0, 0, 0.4959], ["Pd", "2b", 0.5, 0, 0.0039], ["Pd", "2b", 0.5, 0, 0.4985], ["Pd", "4c", 0.2442, 0, 0.7506], ["Pd", "4d", 0, 0.2372, 0.246], ["Pd", "4e", 0.5, 0.2449, 0.2509], ["Pd", "8f", 0.2454, 0.2448, 1.0004]], "relaxed_in": "r²SCAN", "starting_structure": "a calculated one from the Alexandria database"}, "ground_state": {"method": "r²SCAN", "program": "dft", "energy_above_hull_meV_per_atom": 20, "band_gap_eV": 0.0, "magnetic_order": "ferromagnetic", "kind_of_order_is_decided_in_this_method": false}, "notes_on_the_results": {"notes": ["Neither spin has a gap at the Fermi level in HSE06.", "The remaining notes are on the crystal's structure and ground state.", "A distortion to a lower symmetry shifts atoms by up to 0.03 Å, which is averaged out in the structure that is given."]}, "run_times": {"this_property": ["HSE06 single point with band energies (16 atoms, 64 k-points, bands at 7 k-points, spin-polarised): 4.8 min on 16 vCPUs (AMD EPYC).", "HSE06 single point (16 atoms, 64 k-points, spin-polarised): 5.5 min on 16 vCPUs (AMD EPYC).", "Together these used 2.8 vCPU-hours."]}}